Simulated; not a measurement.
{"material": "amorphous Al₀.₅Si₀.₅O₁.₂₇N₀.₃₂ on InAlAs₂", "family": "amorphous insulators on silicon, germanium and other cubic channels", "design": {"channel": "InAlAs2", "host": "Al", "guest": "Si", "share": 0.5, "nitrogen": 0.2}, "what": "one cell of amorphous Al₀.₅Si₀.₅O₁.₂₇N₀.₃₂", "formula": "Al24N16O60Si24", "method": "Quenched from the melt with the learned potential PET-MAD, which also gave the vibrations, and relaxed with its cell in r²SCAN (our DFT code). The gap with vibrations is from one snapshot, so its difference from the gap at rest is noisy. A gap is at Γ. It passes over one filled level for every 20 anions, and up to as many empty ones that are spread over fewer than ten atoms. The optical permittivity is from r²SCAN in VASP.", "check_against_measurements": {"summary": "This method failed its check, against internal photoemission from one group on 12 channels and photoemission from seven groups on silicon. Between channels, a change in the insulator's conduction edge over the channel's valence edge was 0.68 eV off (root mean square), where 0.5 was allowed and predicting no change gives 0.70. A change of insulator was 0.69 eV off for electrons, against 0.64, and 0.87 for holes, against 0.92. Without silica, both were about twice as far off as predicting no change. Against internal photoemission, the conduction edges of insulators other than silica lay 0.5 eV too low on silicon, on average, and 0.5 eV too high on germanium. Barriers for holes were 0.7 eV too high on average, and Al₂O₃'s and HfO₂'s on silicon 0.9 to 2.3 eV too high. Nine of the alloy channels weren't compared, SiGe among them. The channel's gap, which the barrier for electrons subtracts, is unchecked, as are the density, the permittivity and the bonds.", "properties": {}}, "caveats": ["By our own rule, a cell is partly crystallised if its cations' strongest Bragg peak is over half a perfect crystal's. Glassy ones have 0.15 to 0.4 of it, and some lie between.", "The hybrid's gaps of these glasses can miss those of real films by about 2 eV either way. Silica's is 9.9 eV against a measured 8.9 (Afanas'ev and Stesmans, 2000)."], "quench_ps": 13.8, "partly_crystallised": false, "density_g_cm3": 2.501, "optical_permittivity_zz": 2.58, "gap_ev": {"r2scan": 4.081, "hse06": 4.995, "dielectric_dependent_pbe0": 6.988, "dielectric_dependent_pbe0_with_vibrations": 6.861}, "cations": {"Al": {"anions_around": 4.208, "median_bond_angstrom": 1.812}, "Si": {"anions_around": 3.958, "median_bond_angstrom": 1.664}}, "largest_force_left_ev_angstrom": 0.022, "structure_from_learned_potential": {"lattice_angstrom": [[11.878, 0.0, 0.0], [0.0, 11.878, 0.0], [0.0, 0.0, 11.878]], "sites_fractional": [["O", 0.6089, 0.4941, 0.963], ["O", 0.4078, 0.0659, 0.1507], ["Si", 0.6461, 0.9307, 0.3351], ["N", 0.8202, 0.6344, 0.0151], ["Si", 0.1115, 0.4169, 0.8883], ["O", 0.8196, 0.4034, 0.9558], ["O", 0.8687, 0.7652, 0.8371], ["Al", 0.2924, 0.3365, 0.5507], ["Al", 0.6475, 0.6345, 0.0362], ["O", 0.152, 0.3769, 0.5086], ["O", 0.9142, 0.9933, 0.4288], ["O", 0.5018, 0.8842, 0.6115], ["Si", 0.6753, 0.5888, 0.5545], ["Al", 0.8035, 0.7202, 0.3773], ["O", 0.1657, 0.4537, 0.129], ["Al", 0.9716, 0.9622, 0.9276], ["O", 0.9119, 0.4972, 0.1316], ["Si", 0.8989, 0.5179, 0.9879], ["O", 0.3288, 0.8608, 0.2428], ["Al", 0.6653, 0.3681, 0.9064], ["O", 0.8372, 0.1719, 0.924], ["O", 0.4213, 0.4957, 0.8363], ["O", 0.6888, 0.6213, 0.4168], ["Si", 0.1894, 0.0839, 0.0007], ["O", 0.6673, 0.3615, 0.7651], ["O", 0.1022, 0.105, 0.4373], ["Al", 0.0909, 0.2352, 0.5213], ["O", 0.4682, 0.0691, 0.8814], ["N", 0.6637, 0.9432, 0.1953], ["N", 0.4554, 0.8851, 0.0499], ["O", 0.3398, 0.7742, 0.4508], ["Al", 0.3029, 0.4197, 0.8062], ["Si", 0.324, 0.1731, 0.199], ["O", 0.5512, 0.2527, 0.3658], ["O", 0.9435, 0.2235, 0.4609], ["O", 0.0177, 0.3078, 0.8674], ["Al", 0.9102, 0.2836, 0.9713], ["Si", 0.07, 0.7081, 0.4237], ["O", 0.4757, 0.6875, 0.299], ["N", 0.0365, 0.3784, 0.3181], ["Al", 0.5262, 0.8023, 0.9452], ["O", 0.3171, 0.3143, 0.6995], ["Si", 0.5859, 0.8008, 0.6783], ["O", 0.3464, 0.0679, 0.7004], ["N", 0.6505, 0.0312, 0.0044], ["O", 0.22, 0.8394, 0.6553], ["Si", 0.0756, 0.4683, 0.4231], ["O", 0.7967, 0.6027, 0.6122], ["Si", 0.1908, 0.8421, 0.7932], ["O", 0.8436, 0.2023, 0.7064], ["Al", 0.903, 0.3586, 0.3915], ["O", 0.6601, 0.0554, 0.3979], ["Al", 0.9652, 0.2877, 0.727], ["Si", 0.9718, 0.1043, 0.3863], ["O", 0.3105, 0.899, 0.8408], ["O", 0.0882, 0.9161, 0.848], ["O", 0.7309, 0.8424, 0.3909], ["N", 0.6775, 0.7939, 0.0003], ["O", 0.9982, 0.6052, 0.6777], ["Si", 0.9119, 0.527, 0.6128], ["Al", 0.0877, 0.6017, 0.7923], ["O", 0.0834, 0.2184, 0.671], ["N", 0.9458, 0.4751, 0.4868], ["O", 0.304, 0.9719, 0.5067], ["O", 0.0466, 0.0754, 0.01], ["Al", 0.5845, 0.5925, 0.2991], ["Si", 0.4711, 0.5281, 0.9567], ["O", 0.3772, 0.3664, 0.4408], ["N", 0.6777, 0.5911, 0.1799], ["N", 0.1361, 0.5929, 0.4035], ["Si", 0.346, 0.925, 0.1224], ["Si", 0.4158, 0.8018, 0.3377], ["O", 0.4007, 0.4782, 0.0572], ["Al", 0.846, 0.8615, 0.7275], ["Al", 0.9748, 0.8829, 0.5019], ["Al", 0.2897, 0.3917, 0.0931], ["N", 0.1653, 0.4704, 0.769], ["O", 0.3067, 0.1269, 0.3233], ["O", 0.6683, 0.104, 0.79], ["O", 0.492, 0.1194, 0.5332], ["O", 0.5121, 0.8985, 0.3598], ["O", 0.5017, 0.6592, 0.9888], ["O", 0.9353, 0.7401, 0.4482], ["Al", 0.0379, 0.415, 0.1756], ["Si", 0.7273, 0.9252, 0.0658], ["O", 0.2471, 0.1924, 0.5497], ["Al", 0.429, 0.0036, 0.5915], ["Si", 0.3474, 0.0303, 0.8347], ["O", 0.8703, 0.996, 0.8105], ["N", 0.8663, 0.894, 0.0256], ["O", 0.8795, 0.4019, 0.6767], ["Si", 0.5969, 0.1561, 0.4603], ["O", 0.2339, 0.3661, 0.9408], ["N", 0.2059, 0.1749, 0.1149], ["N", 0.1194, 0.8362, 0.4542], ["O", 0.659, 0.4503, 0.5468], ["N", 0.0221, 0.5243, 0.9253], ["O", 0.1706, 0.7144, 0.8273], ["O", 0.5957, 0.2465, 0.9511], ["O", 0.5881, 0.6735, 0.6132], ["Al", 0.2374, 0.1818, 0.7168], ["Al", 0.6521, 0.3692, 0.4159], ["Al", 0.2479, 0.089, 0.443], ["O", 0.8746, 0.6785, 0.2561], ["Si", 0.4466, 0.3451, 0.3266], ["N", 0.3756, 0.3066, 0.2079], ["O", 0.7118, 0.8501, 0.6766], ["O", 0.5423, 0.4501, 0.3311], ["O", 0.9755, 0.1199, 0.254], ["N", 0.2392, 0.1188, 0.8715], ["O", 0.2331, 0.9624, 0.055], ["O", 0.9856, 0.2906, 0.0959], ["Al", 0.7349, 0.3277, 0.6468], ["Al", 0.0512, 0.1648, 0.1408], ["O", 0.6815, 0.2462, 0.5258], ["O", 0.9554, 0.8792, 0.6399], ["Al", 0.5429, 0.9986, 0.1107], ["Si", 0.8165, 0.7725, 0.9605], ["Si", 0.8164, 0.6016, 0.1648], ["Si", 0.8023, 0.1148, 0.8054], ["Si", 0.2449, 0.8442, 0.5211], ["Si", 0.5957, 0.1171, 0.9082], ["O", 0.7713, 0.3645, 0.3385], ["O", 0.5356, 0.7891, 0.8025]]}, "structure_after_r2scan": {"lattice_angstrom": [[11.714, 0.028, -0.198], [0.028, 11.87, -0.151], [-0.198, -0.151, 11.97]], "sites_fractional": [["O", 0.6124, 0.5002, 0.9634], ["O", 0.4074, 0.0655, 0.1546], ["Si", 0.6464, 0.9291, 0.3325], ["N", 0.8245, 0.6399, 0.0186], ["Si", 0.1127, 0.4175, 0.8909], ["O", 0.8228, 0.4086, 0.9543], ["O", 0.8701, 0.7669, 0.8389], ["Al", 0.2963, 0.3352, 0.5541], ["Al", 0.6491, 0.6415, 0.0376], ["O", 0.1524, 0.375, 0.5132], ["O", 0.9117, 0.9911, 0.4197], ["O", 0.4954, 0.8812, 0.6157], ["Si", 0.6723, 0.5872, 0.5521], ["Al", 0.8013, 0.7158, 0.3784], ["O", 0.168, 0.4549, 0.1327], ["Al", 0.9724, 0.9584, 0.9251], ["O", 0.9178, 0.5011, 0.1317], ["Si", 0.9035, 0.5227, 0.9894], ["O", 0.326, 0.8592, 0.2346], ["Al", 0.6672, 0.3738, 0.9041], ["O", 0.8344, 0.1752, 0.9242], ["O", 0.4193, 0.4985, 0.8413], ["O", 0.6877, 0.6181, 0.4166], ["Si", 0.1876, 0.0845, 0.9964], ["O", 0.6673, 0.3654, 0.7638], ["O", 0.1024, 0.1005, 0.4361], ["Al", 0.0918, 0.2328, 0.5208], ["O", 0.468, 0.0743, 0.8873], ["N", 0.6664, 0.9437, 0.1954], ["N", 0.4554, 0.8889, 0.0464], ["O", 0.3381, 0.7761, 0.4428], ["Al", 0.3031, 0.4172, 0.8091], ["Si", 0.3215, 0.1737, 0.1999], ["O", 0.5475, 0.2508, 0.3692], ["O", 0.9434, 0.2214, 0.4551], ["O", 0.0185, 0.3078, 0.8688], ["Al", 0.9116, 0.2864, 0.97], ["Si", 0.0667, 0.7044, 0.4316], ["O", 0.4723, 0.6841, 0.2938], ["N", 0.0374, 0.3782, 0.3199], ["Al", 0.5226, 0.8021, 0.9429], ["O", 0.3212, 0.3127, 0.7024], ["Si", 0.5803, 0.795, 0.6794], ["O", 0.3478, 0.0694, 0.7025], ["N", 0.6529, 0.039, 0.0113], ["O", 0.2227, 0.8374, 0.6512], ["Si", 0.076, 0.4669, 0.4287], ["O", 0.7943, 0.6009, 0.6152], ["Si", 0.1932, 0.8402, 0.7883], ["O", 0.8429, 0.2007, 0.709], ["Al", 0.9025, 0.356, 0.3879], ["O", 0.6594, 0.054, 0.398], ["Al", 0.967, 0.2864, 0.7267], ["Si", 0.9711, 0.101, 0.3802], ["O", 0.3138, 0.9004, 0.838], ["O", 0.088, 0.9109, 0.8441], ["O", 0.7302, 0.8397, 0.3905], ["N", 0.6778, 0.7976, 0.9982], ["O", 0.9992, 0.6054, 0.6781], ["Si", 0.9113, 0.5251, 0.6125], ["Al", 0.0909, 0.5996, 0.7929], ["O", 0.0846, 0.2167, 0.6693], ["N", 0.9435, 0.4733, 0.4869], ["O", 0.3033, 0.9725, 0.5069], ["O", 0.0433, 0.0761, 0.0035], ["Al", 0.5836, 0.5893, 0.2944], ["Si", 0.4721, 0.5307, 0.9619], ["O", 0.3779, 0.3676, 0.4447], ["N", 0.681, 0.596, 0.1803], ["N", 0.1384, 0.591, 0.4149], ["Si", 0.3454, 0.9255, 0.1185], ["Si", 0.413, 0.8003, 0.3313], ["O", 0.409, 0.4783, 0.0626], ["Al", 0.8455, 0.8597, 0.7273], ["Al", 0.9688, 0.8841, 0.5001], ["Al", 0.2941, 0.3961, 0.0955], ["N", 0.1621, 0.4641, 0.7712], ["O", 0.3042, 0.1317, 0.3234], ["O", 0.6646, 0.1024, 0.7928], ["O", 0.4934, 0.1172, 0.5347], ["O", 0.5113, 0.8967, 0.3548], ["O", 0.4983, 0.663, 0.9938], ["O", 0.9314, 0.7348, 0.4583], ["Al", 0.0416, 0.4141, 0.1794], ["Si", 0.7307, 0.9298, 0.0675], ["O", 0.2496, 0.1919, 0.549], ["Al", 0.4298, 0.0049, 0.5947], ["Si", 0.3472, 0.0325, 0.8352], ["O", 0.8682, 0.9952, 0.8114], ["N", 0.8697, 0.8971, 0.0258], ["O", 0.8803, 0.4001, 0.6743], ["Si", 0.5964, 0.1544, 0.4618], ["O", 0.2378, 0.3682, 0.9446], ["N", 0.2033, 0.1732, 0.1131], ["N", 0.1147, 0.8357, 0.453], ["O", 0.6565, 0.4486, 0.5446], ["N", 0.0257, 0.5283, 0.9264], ["O", 0.1797, 0.712, 0.8214], ["O", 0.5988, 0.254, 0.9492], ["O", 0.5809, 0.6696, 0.6088], ["Al", 0.238, 0.1822, 0.7165], ["Al", 0.6521, 0.366, 0.4147], ["Al", 0.2502, 0.0889, 0.4404], ["O", 0.8814, 0.6795, 0.2617], ["Si", 0.4432, 0.3457, 0.3298], ["N", 0.3737, 0.3072, 0.2089], ["O", 0.7076, 0.8438, 0.6796], ["O", 0.5407, 0.4491, 0.3307], ["O", 0.9757, 0.1162, 0.249], ["N", 0.2367, 0.1195, 0.8697], ["O", 0.2306, 0.9621, 0.0488], ["O", 0.9854, 0.2913, 0.0969], ["Al", 0.7338, 0.3307, 0.6467], ["Al", 0.0484, 0.1624, 0.1377], ["O", 0.6848, 0.245, 0.5262], ["O", 0.9478, 0.8858, 0.6364], ["Al", 0.5438, 0.0019, 0.1105], ["Si", 0.8177, 0.7754, 0.9606], ["Si", 0.8215, 0.6051, 0.1658], ["Si", 0.801, 0.1154, 0.8055], ["Si", 0.2451, 0.8447, 0.5178], ["Si", 0.5982, 0.1219, 0.9122], ["O", 0.7677, 0.3594, 0.3348], ["O", 0.5325, 0.7791, 0.8017]]}, "run_times": ["r²SCAN and HSE06 on the channel's crystal in our DFT code (8 atoms): 322 s on 16 vCPUs (Intel Xeon).", "melt, quench and vibrations of the glass with PET-MAD, 6 runs (124 atoms): 2,225 to 3,241 s each on 4 vCPUs (AMD EPYC).", "r²SCAN relaxation of the glass in our DFT code, 6 runs (124 atoms): 115 to 308 s each on 16 vCPUs (AMD EPYC, Intel Xeon).", "levels of the glass in our DFT code, once with HSE06 and twice with dielectric-dependent PBE0, 6 runs (124 atoms): 202 to 381 s each on 16 vCPUs (AMD EPYC, Intel Xeon).", "melt and quench of the insulator on the channel with PET-MAD, 10 runs (270 atoms): 601 to 1,486 s each on 16 vCPUs (AMD EPYC, Intel Xeon).", "r²SCAN relaxation of the stack in our DFT code, 10 runs (270 atoms): 194 to 520 s each on 16 vCPUs (AMD EPYC, Intel Xeon)."]}